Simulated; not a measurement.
{"formula": "YScRu2", "space_group": "Fm-3m", "property": "optical response and colour of a metal", "method": {"name": "r²SCAN", "program": "dft", "known_error": "In our tests on 21 metals, its reflectance near 633 nm missed the measured one by 4 percentage points in the median, but by 19 to 28 in copper, TiN and AuAl₂, and in an earlier test by 38 in VN."}, "notes": ["The spectrum is that of independent particles, without local fields or spin–orbit coupling. The free electrons' damping isn't calculated, but taken as 0.1 eV. The transitions between bands are smeared by 0.1 eV, and their lifetimes, which would smooth peaks and dips, are left out.", "A reflectance is a flat surface's at normal incidence, and the colour is that of its mirror reflection in daylight. They and ε are means over polarisations. The film is free-standing and has that mean ε, and the sunlight is AM1.5G. The sphere is far smaller than the wavelength, and a value for a range is a mean over photon energy. The dip is the lowest clear local minimum from 390 to 750 nm, and its place is only rough.", "The lowest plasmon is taken as the first energy at which ε₁ rises through zero with an ε₂ under 2, or under 5 if that zero is sharp. The strongest peak of energy loss can lie far higher. Over 8 eV ε₁ often grazes zero, so the plasmon can be many eV wide, and another zero could have counted. Its energy hasn't been tested against measurement."], "structure": {"cell": {"a": 6.584}, "sites": [["Y", "4a", 0, 0, 0], ["Sc", "4b", 0.5, 0.5, 0.5], ["Ru", "8c", 0.25, 0.25, 0.25]], "relaxed_in": "r²SCAN", "starting_structure": "a calculated one from the Alexandria database"}, "values": {"unscreened_plasma_energy_of_free_electrons_eV": 6.36, "lowest_plasmon_eV": 11.6, "interband_onset_eV": null, "reflectance_percent": {"450 nm": 37, "550 nm": 45, "633 nm": 38, "650 nm": 37}, "permittivity_at_633_nm": {"ε1": 3.5, "ε2": 10}, "dip_in_reflectance": {"wavelength_nm": 420, "reflectance_percent": 35}, "interband_ε2": {"0.5 eV": 100, "0.75 eV": 31, "1 eV": 11, "1.25 eV": 8.0, "1.5 eV": 6.8, "2 eV": 11, "3 eV": 9.7, "5 eV": 10}, "colour_CIELAB": {"L*": 72, "a*": -6, "b*": 6, "C*": 9}, "sunlight_absorbed_by_an_opaque_piece_percent": 40, "daylight_through_a_10_nm_film_percent": 34, "absorption_of_a_small_sphere_in_water_um2_per_um3": {"400 to 700 nm": 17, "700 to 1350 nm": 9.0}, "mean_interband_ε2_from_800_to_2500_nm": 25}, "ground_state": {"method": "r²SCAN", "program": "dft", "energy_above_hull_meV_per_atom": 44, "magnetic_order": "none"}, "notes_on_the_results": {"notes": ["The mean ε₁ first rises through zero at 1.80 eV, but with an ε₂ of 8.0 that is too damped to count as a plasmon. The lowest zero that is sharp, or has little loss, is the plasmon at 11.60 eV.", "Up to 8 eV, the mean ε₂ of the transitions between bands has local peaks of 100 at 0.5 eV, 13 at 2.2 eV and 24 at 4.1 eV. It is already over 1 at 0.3 eV, the lowest energy that is looked at, so no onset is given. A clear window, in which it stays under 1 just above the plasmon, is looked for only where the plasmon lies under 5 eV.", "Between 0.5 and 5 eV, a small sphere of it in water absorbs with its most prominent peak at 1.69 eV, where its cross-section for each volume is 25 μm² per μm³ and ε is −3.5 + 7.3i. By 5 eV that cross-section has risen further, to 47. The sphere's plasmon needs ε₁ near −3.5 and a small ε₂."]}, "run_times": {"this_property": ["r²SCAN single point with independent-particle optics (4 atoms, 1,024 k-points, 70 bands, k·p interpolation between the k-points): 19 s on 4 vCPUs (AMD EPYC)."]}}